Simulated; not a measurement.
{"formula": "C10H13ClN2O4", "space_group": "P2_1", "property": "Bader charges", "method": {"name": "r²SCAN+rVV10, with Bader's analysis of the density", "program": "our DFT code", "known_error": "In our tests on over 100 crystals, our DFT code's and VASP's mean charges of an element differed by 0.01 e in the median, and by about 0.3 e at most, in perchlorates, where our DFT code's match a calculation with all the electrons."}, "notes": ["Sites are numbered by element in the order of the structure's list, and are given only where an element's atoms differ by 0.05 e or more.", "A Bader charge is not an oxidation state: in a salt it's usually smaller, and in an alloy it also counts how the atoms share the space.", "Our own script averages the atoms' charges, and gives any maximum of the density on a bond between two like atoms of a non-metal or metalloid to those atoms.", "The remaining notes are on the crystal's structure and ground state.", "In a crystal of molecules, the gap in r²SCAN+rVV10 was typically 35 to 45% narrower than by G₀W₀ in our tests."], "values": {"mean_charges_e": {"C": 0.26, "H": 0.18, "O": -0.85, "N": -0.4, "Cl": -0.77}, "charges_of_unlike_sites_e": {"C1": -0.01, "C2": 0.02, "C3": 0.32, "C4": -0.01, "C5": 1.69, "C6": 0.0, "C7": -0.02, "C8": 0.23, "C9": 0.0, "C10": 0.38, "H1": 0.11, "H2": 0.49, "H3": 0.5, "H4": 0.07, "H5": 0.06, "H6": 0.49, "H7": 0.08, "H8": 0.08, "H9": 0.11, "H10": 0.05, "H11": 0.09, "H12": 0.13, "H13": 0.07, "O1": -1.23, "O2": -0.5, "O3": -1.16, "O4": -0.5, "N1": -1.14, "N2": 0.34}, "mean_basin_volumes_Å3": {"C": 9.2, "H": 5.3, "O": 16.4, "N": 9.7, "Cl": 34.1}}, "structure": {"cell": {"a": 4.719, "b": 8.148, "c": 15.039, "beta": 97.14}, "sites": [["C", "2a", 0.0117, 0, 0.2859], ["C", "2a", 0.0082, 0.5933, 0.5627], ["C", "2a", 0.0663, 0.5951, 0.875], ["C", "2a", 0.1051, 0.1047, 0.357], ["C", "2a", 0.103, 0.7748, 0.8531], ["C", "2a", 0.1366, 0.0113, 0.1993], ["C", "2a", 0.1997, 0.3837, 0.7041], ["C", "2a", 0.2179, 0.4766, 0.5547], ["C", "2a", 0.3172, 0.3711, 0.6245], ["C", "2a", 0.3411, 0.9594, 0.7684], ["H", "2a", 0.0613, 0.1716, 0.4938], ["H", "2a", 0.147, 0.9701, 0.0308], ["H", "2a", 0.1086, 0.6038, 0.0129], ["H", "2a", 0.1798, 0.8881, 0.1754], ["H", "2a", 0.1409, 1.0007, 0.7311], ["H", "2a", 0.2087, 0.1709, 0.0321], ["H", "2a", 0.2706, 0.1943, 0.3497], ["H", "2a", 0.2731, 0.3035, 0.7599], ["H", "2a", 0.2716, 0.5318, 0.8834], ["H", "2a", 0.3385, 0.0784, 0.2087], ["H", "2a", 0.4051, 0.0396, 0.8253], ["H", "2a", 0.4811, 0.2816, 0.6157], ["H", "2a", 0.5071, 0.9516, 0.7246], ["O", "2a", 0.047, 0.3831, 0.1235], ["O", "2a", 0.2327, 0.5505, 0.4072], ["O", "2a", 0.3057, 0.7938, 0.8004], ["O", "2a", 0.4698, 0.8653, 0.5352], ["N", "2a", 0.0528, 0.0831, 0.0388], ["N", "2a", 0.335, 0.4635, 0.4701], ["Cl", "2a", 0.4807, 0.7764, 0.0479]], "relaxed_in": "r²SCAN+rVV10", "starting_structure": "a measured one from the Crystallography Open Database"}, "ground_state": {"method": "r²SCAN+rVV10", "program": "our DFT code", "energy_above_hull_meV_per_atom": 299, "magnetic_order": "none"}, "notes_on_the_results": {"notes": ["The basins leave out 2% of the cell, where the density is under 0.001 electrons per bohr³.", "The remaining notes are on the crystal's structure and ground state.", "Its volume ends 6% smaller than in the measured structure from which it began. The calculation leaves out thermal and zero-point expansion."]}, "run_times": {"this_property": ["Our DFT code, r²SCAN+rVV10 single point with Bader charges (60 atoms, 72 k-points): 37 s on 16 vCPUs (AMD EPYC)."]}}